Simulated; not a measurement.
{"formula": "SrYAuTe3", "space_group": "P2_1/m", "property": "Seebeck coefficient against doping and temperature", "of": {"carriers": "electrons"}, "method": {"name": "Boltzmann equation at a constant relaxation time, on HSE06's bands with spin–orbit coupling, as our own script fitted them to its levels and r²SCAN's", "program": "The DFT code and BoltzTraP2 26.3.1", "known_error": "In our tests on 16 doped crystals with gaps under 1 eV in r²SCAN, it missed 66 measured coefficients by 20 μV/K in the median, and nine in ten by under 70. Our checks add no k-points between the lines that a note describes, so a value can occasionally be off by several times what they show, above all where many bands cross near an edge, as in a supercell."}, "notes": ["Each mass is that of one parabolic band with as many electrons and the same conductivity or Seebeck coefficient. Those are of the electrons alone, and count the undoped crystal's own among them.", "The values without an axis are for grains of all orientations side by side. In so low a symmetry the axes are the conductivity's principal ones, which are found anew at each doping and temperature.", "While one sign of carrier conducts, the coefficient depends on how the relaxation time changes with energy, and not on its length. The second set of values has scattering in proportion to the density of states, which in doped crystals missed measurements by more, nearly always falling short, and sometimes had the wrong sign.", "The highest power factor is sought among the dopings of 10¹⁷ to 10²¹ per cm³ that give the coefficient the carriers' own sign, and leave the Fermi level within 0.5 eV of the gap.", "Doping only moves the Fermi level in the static crystal's bands, which is crude at 10²¹ per cm³. Phonon drag and polarons are left out, and whether the crystal can be so doped or so heated isn't calculated.", "The remaining notes are on the crystal's structure and ground state.", "Without spin–orbit coupling, a narrow gap in r²SCAN+rVV10 of a compound of Sb, Te, Hg or Tl can be too wide as well as too narrow.", "With spin–orbit coupling a gap in r²SCAN+rVV10 is usually too narrow, so it needn't be nearer the real one than the gap without."], "caution": "Some of these results are doubtful; see the notes after them.", "structure": {"cell": {"a": 8.578, "b": 4.353, "c": 10.217, "beta": 104.07}, "sites": [["Sr", "2e", 0.2099, 0.25, 0.2756], ["Y", "2e", 0.6832, 0.25, 0.1679], ["Au", "2e", 0.0859, 0.25, 0.5896], ["Te", "2e", 0.076, 0.25, 0.8595], ["Te", "2e", 0.5748, 0.25, 0.8529], ["Te", "2e", 0.7264, 0.25, 0.4704]], "relaxed_in": "r²SCAN+rVV10", "starting_structure": "a calculated one from the Alexandria database"}, "values": {"net_doping_per_cm3": [1e+18, 1e+19, 1e+20, 1e+21], "seebeck_coefficient_microvolt_per_K": {"300 K": [-385, -196, -63, null], "600 K": [-478, -284, -118, null], "900 K": [-463, -339, -161, null]}, "seebeck_coefficient_with_scattering_by_density_of_states_microvolt_per_K": {"300 K": [-339, -153, -33, null], "600 K": [-424, -230, -71, null], "900 K": [-426, -280, -106, null]}, "seebeck_coefficient_by_axis_microvolt_per_K": {"best conducting": {"300 K": [-386, -197, -63, null], "600 K": [-479, -284, -117, null], "900 K": [-509, -339, -159, null]}, "second": {"300 K": [-385, -196, -65, null], "600 K": [-481, -287, -122, null], "900 K": [-416, -343, -166, null]}, "third": {"300 K": [-379, -190, -53, null], "600 K": [-466, -272, -105, null], "900 K": [-426, -325, -150, null]}}, "conductivity_over_relaxation_time_1e18_per_ohm_m_s": {"300 K": [0.08, 0.79, 7.2, null], "600 K": [0.076, 0.75, 7.0, null], "900 K": [0.082, 0.71, 6.8, null]}, "conductivity_over_relaxation_time_by_axis_1e18_per_ohm_m_s": {"best conducting": {"300 K": [0.12, 1.2, 11, null], "600 K": [0.12, 1.2, 11, null], "900 K": [0.12, 1.1, 10, null]}, "second": {"300 K": [0.093, 0.92, 8.6, null], "600 K": [0.089, 0.89, 8.5, null], "900 K": [0.1, 0.86, 8.2, null]}, "third": {"300 K": [0.023, 0.22, 1.8, null], "600 K": [0.02, 0.2, 1.7, null], "900 K": [0.021, 0.18, 1.6, null]}}, "undoped_seebeck_coefficient_microvolt_per_K": {"600 K": -63, "900 K": -88}, "undoped_seebeck_coefficient_with_scattering_by_density_of_states_microvolt_per_K": {"600 K": -161, "900 K": -176}, "undoped_seebeck_coefficient_by_axis_microvolt_per_K": {"best conducting": {"600 K": 204, "900 K": 110}, "second": {"600 K": -514, "900 K": -407}, "third": {"600 K": 41, "900 K": -5}}, "undoped_conductivity_over_relaxation_time_1e18_per_ohm_m_s": {"600 K": 0.0015, "900 K": 0.036}, "undoped_conductivity_over_relaxation_time_by_axis_1e18_per_ohm_m_s": {"best conducting": {"600 K": 0.0025, "900 K": 0.059}, "second": {"600 K": 0.0016, "900 K": 0.039}, "third": {"600 K": 0.00048, "900 K": 0.011}}, "undoped_carriers_of_each_sign_per_cm3": {"600 K": 1.1e+16, "900 K": 2.9e+17}, "fermi_level_above_the_conduction_band_bottom_eV": {"300 K": [-0.05, 0.02, 0.17, null], "600 K": [-0.16, -0.03, 0.15, null], "900 K": [-0.28, -0.1, 0.12, null]}, "conductivity_mass_in_electron_masses": {"300 K": [0.35, 0.36, 0.39, null], "600 K": [0.37, 0.37, 0.4, null], "900 K": [0.39, 0.4, 0.42, null]}, "seebeck_mass_in_electron_masses": {"300 K": [0.43, 0.43, 0.46, null], "600 K": [0.45, 0.45, 0.48, null], "900 K": [0.47, 0.47, 0.49, null]}, "highest_power_factor_over_relaxation_time_1e10_W_per_m_K2_s": {"300 K": 3.4, "600 K": 9.8, "900 K": 18}, "doping_at_that_power_factor_per_cm3": {"300 K": 3e+19, "600 K": 9e+19, "900 K": 2e+20}, "seebeck_coefficient_at_that_power_factor_microvolt_per_K": {"300 K": -131, "600 K": -123, "900 K": -132}, "gap_of_these_bands_eV": 0.79}, "ground_state": {"method": "r²SCAN+rVV10", "program": "dft", "energy_above_hull_meV_per_atom": 13, "magnetic_order": "none"}, "notes_on_the_results": {"notes": ["The bands are r²SCAN's, corrected by a fit to HSE06's own levels at 36 k-points. Near the edges the fit misses a point that is left out of it by about 6 meV, on average.", "The bands have a gap of 0.79 eV, against a gap of 0.49 eV in r²SCAN with spin–orbit coupling. HSE06 was made self-consistent on a thin k-mesh, which can widen a narrow gap by about 0.05 eV.", "Within 0.3 eV of their bottom, the conduction bands have minima at the zone-boundary point k = (0, 0, 0.5) (one valley) and at Γ (one valley, 0.24 eV higher). Here k is in the reciprocal axes of the conventional cell. Valleys with a barrier of under 15 meV between them count as one. Where two bands cross, the interpolation can make the crossing look like a valley.", "The sums count the calculated bands' states within 1.2 eV of the band edges, with BoltzTraP2's limit on the Fermi function's argument (fd._FD_XMAX) set to 60. For the second set, our script finds the mean squared velocity at each energy in bins of 0.005 meV, on up to eight randomly shifted k-meshes.", "BoltzTraP2 interpolated the bands from 692 k-points that symmetry leaves distinct, and misses further points near the edges by about 1 meV. The crystal's lattice planes lie up to 9.9 Å apart, so each k-point near a band edge was put on a line of 16 across the zone, at right angles to those planes. As a check, the sums were repeated with lines of half as many, and with a Fourier series that is smoother from one line to the next, each time with other random shifts. That changes the given tables of Seebeck coefficients and conductivities by 2% or less, with a coefficient's size taken as at least 86 μV/K and at most 500.", "The undoped crystal's own electrons and holes change the coefficient by 10 μV/K or more up to 10¹⁸ per cm³ at 900 K, and the second set's often at heavier doping and lower temperature too. Those values hang on the gap, and on giving electrons and holes the same relaxation time.", "The undoped values hang on the gap, and the coefficient above all on the assumption that electrons and holes have the same relaxation time. At 600 K they hold only for a perfect crystal, since a real one's defects can outnumber so few carriers. At 300 K so few carriers cross the gap that they aren't given.", "A null Seebeck coefficient at one doping is where the Fermi level would lie over 0.5 eV beyond the gap, which wasn't calculated."]}, "run_times": {"this_property": ["r²SCAN single point, 2 runs (12 atoms): 13 s (30 k-points) and 22 s (100 k-points) on 4 vCPUs (AMD EPYC).", "r²SCAN single point with band energies, 2 runs (12 atoms, 60 k-points): 14 s (bands at 30 k-points) and 19 s (bands at 119 k-points) on 16 vCPUs (AMD EPYC).", "r²SCAN+SOC single point with band energies, 6 runs (12 atoms, 48 k-points): from 15 s (bands at 6 k-points) to 41 s (bands at 36 k-points) on 16 vCPUs, summing to 3.2 min.", "Gaussian-process model of a hybrid's correction to the bands, 3 runs: 1 to 2 s each on 4 vCPUs (AMD EPYC), summing to 5 s.", "HSE06+SOC single point with band energies, 3 runs (12 atoms, 12 k-points, light settings): from 2.0 min (bands at 9 k-points) to 3.0 min (bands at 12 k-points) on 32 vCPUs (Intel Xeon), summing to 7.9 min.", "r²SCAN+SOC single point with band energies, 6 runs (12 atoms, 48 k-points): from 55 s (bands at 79 k-points) to 1.9 min (bands at 80 k-points) on 16 vCPUs (Intel Xeon), summing to 7.7 min.", "BoltzTraP2, band interpolation and Boltzmann transport, 3 runs (12 atoms, 7 bands): from 18 s (438 irreducible k-points) to 26 s (692 irreducible k-points) on 4 vCPUs (AMD EPYC), summing to 63 s.", "BoltzTraP2, band interpolation and search for valleys (12 atoms, 7 bands, 219 irreducible k-points): 10 s on 4 vCPUs (AMD EPYC).", "Together these used 7.4 vCPU-hours."]}}